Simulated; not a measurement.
{"formula": "K3Ag3As2", "space_group": "R-3m", "property": "point defect", "of": {"defect": "Mn on Ag's site"}, "method": {"name": "HSE06 supercell at one k-point, with the atoms held where r²SCAN+rVV10 left them after a search in PBEsol, and corrected for its size", "program": "VASP 6.6.1, with our DFT code for the band gap and the permittivities, and pydefect 0.10.1 for the correction", "known_error": "Twelve levels of V to Ni in five semiconductors, none an oxide or halide, lay 0.2 eV too near the valence band on average and up to 0.75."}, "notes": ["Charges from +4 to −2 were calculated, in a supercell of 48 atoms whose images lie 11.5 Å apart. There, at one mean-value k-point, away from Γ, VASP relaxed 39 defect structures with PBEsol, and then, with r²SCAN+rVV10, the best at each charge that the defect held. A relaxation stops, often at its first step in the second functional, once it is predicted to gain under 4 meV more in the first or 8 meV in the second, and that gain is counted. One that runs out of steps may have up to 50 meV left. The size correction (after Kumagai and Oba) uses a static permittivity of 11.6 to 11.9 by axis.", "Where Mn has a partly filled d or f shell, its levels are less sure, since its structures and spins come from semilocal functionals, and a hybrid too can misplace such a shell.", "Only the nearest neighbours are listed, so longer bonds may be left out.", "The remaining notes are on the crystal's structure and ground state.", "The gap in r²SCAN+rVV10 is typically 20 to 30% too narrow, by our tests."], "structure": {"cell": {"a": 5.909, "c": 21.313}, "sites": [["K", "3a", 0, 0, 0], ["K", "6c", 0, 0, 0.4089], ["Ag", "9d", 0.5, 0, 0.5], ["As", "6c", 0, 0, 0.2557]], "relaxed_in": "r²SCAN+rVV10", "starting_structure": "a measured one from the Crystallography Open Database"}, "values": {"host_band_gap_eV": 1.64, "stable_charges": [1, 0], "transition_levels": [{"charges": "+1/0", "above_valence_band_eV": 0.97, "below_conduction_band_eV": 0.67}]}, "ground_state": {"method": "r²SCAN+rVV10", "program": "our DFT code", "energy_above_hull_meV_per_atom": 0, "magnetic_order": "none"}, "notes_on_the_results": {"notes": ["VASP then ran HSE06 on three of the defect's structures and on the perfect cell, with the atoms held. Those are the states that were stable in r²SCAN or might become so, with any other spin that lay lowest in PBEsol but that neither of the two could hold, and the hybrid hasn't tested any other charge. The valence-band top is the perfect cell's highest level, moved by r²SCAN's step from its k-point to the true top, and the gap of 1.6 eV is HSE06's by our DFT code.", "As the Fermi level rises through the gap, the defect's charge goes from +1 to 0. (+1/0) lies 0.97 eV above the valence-band top and 0.67 eV below the conduction-band bottom. No negative state was found to be stable in the gap.", "Counting from the valence-band top, the study from r²SCAN+rVV10's energies, in the same gap, has (+1/0) at 0.89 eV.", "At a charge of +1, with five unpaired electrons and 96% of the atoms' spin on one Mn, it has 2 As at 2.46 Å and 4 Ag at 2.86 to 2.88 Å, where Ag had 2 As at 2.55 Å and 4 Ag at 2.95 Å. At a charge of 0, with four unpaired electrons and 96% of the atoms' spin on one Mn, it has 2 As at 2.44 Å and 4 Ag at 2.88 Å, where Ag had 2 As at 2.55 Å and 4 Ag at 2.95 Å.", "In HSE06 some of the charge is in a band at a charge of +2, so that state is left out."]}, "run_times": {"this_property": ["Our DFT code, r²SCAN single point, 2 runs (8 atoms): 6 s (50 k-points) and 6 s (196 k-points) on 4 vCPUs (AMD EPYC).", "Our DFT code, r²SCAN single point with band energies, 2 runs (8 atoms, 50 k-points): 4 s (bands at 12 k-points) and 7 s (bands at 48 k-points) on 4 vCPUs (AMD EPYC).", "Our DFT code, HSE06 single point with band energies (8 atoms, 108 k-points, bands at 2 k-points): 78 s on 16 vCPUs (AMD EPYC).", "Our DFT code, r²SCAN single point with band energies (8 atoms, 108 k-points, bands at 4 k-points): 8 s on 4 vCPUs (AMD EPYC).", "Our DFT code, r²SCAN DFPT Γ-point phonons, permittivity and Born charges with their ground state (8 atoms, 128 k-points, further k-points of its own for the field's response): 62 s on 16 vCPUs (AMD EPYC).", "pydefect, finite-size charge corrections, 41 runs: 2 to 4 s each on 4 vCPUs, summing to 1.7 min.", "Its runs, timed or not, include those on the perfect crystal, and the semilocal search for the defect's structures."]}}